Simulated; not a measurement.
{"formula": "C3H14N2O11S2U", "space_group": "P2/c", "property": "band gap", "method": {"name": "HSE06, without phonons or spin–orbit coupling, but for the values that name the coupling", "program": "dft"}, "notes": ["The change that spin–orbit coupling makes to the gap is from HSE06 made self-consistent with it."], "structure": {"cell": {"a": 7.182, "b": 7.298, "c": 11.839, "beta": 99.86}, "sites": [["N", "4g", 0.3711, 0.2266, 0.043], ["H", "4g", 0.0625, 0.0304, 0.3153], ["H", "4g", 0.2933, 0.3427, 0.0515], ["H", "4g", 0.2792, 0.0581, 0.1654], ["H", "4g", 0.2938, 0.1478, 0.9804], ["H", "4g", 0.3924, 0.3278, 0.2757], ["H", "4g", 0.4932, 0.2736, 0.0172], ["H", "4g", 0.4932, 0.0075, 0.3638], ["U", "2e", 0, 0.6276, 0.25], ["C", "2f", 0.5, 0.2383, 0.25], ["C", "4g", 0.4119, 0.1184, 0.1506], ["O", "2e", 0, 0.9562, 0.25], ["O", "4g", 0.0004, 0.3672, 0.3734], ["O", "4g", 0.0207, 0.2545, 0.5647], ["O", "4g", 0.1969, 0.1054, 0.4334], ["O", "4g", 0.2496, 0.3664, 0.7898], ["O", "4g", 0.2956, 0.4016, 0.5107], ["S", "4g", 0.1333, 0.2834, 0.4715]], "relaxed_in": "r²SCAN+rVV10", "starting_structure": "a measured one from the Crystallography Open Database"}, "values": {"band_gap_eV": 4.4, "gap_type": "direct", "valence_top_at": "Γ", "conduction_bottom_at": "Γ", "least_direct_gap_eV": 4.4, "band_gap_with_spin_orbit_eV": 4.14, "least_direct_gap_with_spin_orbit_eV": 4.14}, "ground_state": {"method": "r²SCAN+rVV10", "program": "dft", "energy_above_hull_meV_per_atom": 73, "band_gap_eV": 2.62, "band_gap_with_spin_orbit_eV": 2.32, "magnetic_order": "none"}, "notes_on_the_results": {"notes": ["A uranyl group also absorbs light from about 2.5 eV (Skrodzki et al., 2018, Sci. Rep. 8, 11629), by an excitation within the group, which a band gap leaves out."]}, "run_times": {"this_property": ["HSE06 single point with band energies (66 atoms, 18 k-points, bands at 6 k-points): 6.8 min on 32 vCPUs (AMD EPYC).", "HSE06 single point (66 atoms, 8 k-points): 2.7 min on 16 vCPUs (AMD EPYC).", "HSE06+SOC single point (66 atoms, 8 k-points): 11 min on 32 vCPUs (Intel Xeon).", "Together these used 10 vCPU-hours."]}}